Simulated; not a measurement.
{"formula": "Pr2Co2Al", "space_group": "Immm", "property": "Bader charges", "method": {"name": "r²SCAN, with Bader's analysis of the density", "program": "our DFT code", "known_error": "In our tests on ten compounds of lanthanides with 4f in the core, our DFT code's charge on the lanthanide was 0.03 to 0.08 e higher than VASP's, and no other element's differed by more."}, "notes": ["A Bader charge is not an oxidation state: in a salt it's usually smaller, and in an alloy it also counts how the atoms share the space.", "Our own script averages the atoms' charges, and gives any maximum of the density on a bond between two like atoms of a non-metal or metalloid to those atoms.", "Electrons between the atoms, as in an electride, count as an atom's unless the density has a maximum there.", "The remaining notes are on the crystal's structure and ground state.", "Pr is calculated as trivalent, with its 4f electrons held in the core, so their moment and levels are left out. Its PAW file is pslibrary's, regenerated with an added f projector that was set by agreement with VASP.", "r²SCAN puts the magnetic metals Cr, Fe and Co too low in energy beside many of their compounds, so one that has been made can seem unstable, most of all where that element is among its competing phases.", "r²SCAN can give a metal moments that are too large, or that the real one lacks, and can choose the wrong order."], "caution": "The crystal's structure or ground state is in some doubt; see the notes after the results.", "structure": {"cell": {"a": 4.304, "b": 5.159, "c": 9.452}, "sites": [["Pr", "4i", 0, 0, 0.3082], ["Co", "4g", 0, 0.2659, 0], ["Al", "2b", 0, 0.5, 0.5]], "relaxed_in": "r²SCAN", "starting_structure": "a measured one from the Crystallography Open Database"}, "values": {"mean_charges_e": {"Pr": 1.18, "Co": -1.27, "Al": 0.18}, "mean_basin_volumes_Å3": {"Pr": 22.4, "Co": 21.2, "Al": 17.7}}, "ground_state": {"method": "r²SCAN", "program": "our DFT code", "energy_above_hull_meV_per_atom": 99, "magnetic_order_without_4f_moments": "ferromagnetic"}, "notes_on_the_results": {"notes": ["The remaining notes are on the crystal's structure and ground state.", "Its cell's c ends 8% longer than in the measured structure from which it began, which is beyond the usual error."]}, "run_times": {"this_property": ["Our DFT code, r²SCAN single point with Bader charges (5 atoms, 864 k-points, spin-polarised): 76 s on 4 vCPUs (AMD EPYC)."]}}